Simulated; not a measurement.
{"formula": "Pd5Sb", "space_group": "C2/m", "property": "orbital make-up of the electronic states", "method": {"name": "r²SCAN, with Löwdin's projections of the states", "program": "our DFT code", "known_error": "In our tests on 61 crystals, our DFT code and VASP agreed within 0.05 eV on a centre and 1 point on a share nine times in ten, but another choice of orbitals often changes a share by 10 to 60% of itself, and typically moves a centre by 0.1 eV, or by 0.3 for an early metal's d and 0.7 for a metal's p."}, "notes": ["Our DFT code projects the states on free atoms' orbitals, made orthogonal by Löwdin's method, and our own script averages over energy, so counts and shares are approximate.", "A shell's centre is the mean energy of the middle 80% of its filled states, over all its element's atoms, and its marks are the means around their 10% and 90% points. Its count includes its share of the bonds, so a formally empty shell has one too.", "Energies are from the Fermi level, and states are counted down to −12 eV, or −17 for Sb 5s and Sb 5p. A shell may have gaps between its marks, so its centre is a mean and needn't be a level. Weight in a distant band can pull a mark far out, and the centre too.", "Densities of states are of both spins, and are converged to about 5%, except beside narrow peaks and in dips. Those at the Fermi level are averaged over about 0.1 eV, so beside a steep edge they take in its tail.", "The rest of the states lies in shells that aren't named, such as most elements' outer s, or in no orbital, as between the atoms. Most metals' empty p shells aren't projected on, so their neighbours' counts and shares take in part of that weight.", "These states are calculated without spin–orbit coupling, which would split Sb 5p."], "caution": "The crystal's structure or ground state is in some doubt; see the notes after the results.", "structure": {"cell": {"a": 8.695, "b": 4.061, "c": 5.588, "beta": 107.38}, "sites": [["Pd", "2a", 0, 0, 0], ["Pd", "4i", 0.3328, 0, 0.6681], ["Pd", "4i", 0.334, 0, 0.1657], ["Sb", "2c", 0, 0, 0.5]], "relaxed_in": "r²SCAN", "starting_structure": "a calculated one from the Alexandria database"}, "values": {"filled_shells": {"Pd 4d": {"electrons_per_atom": 9.4, "centre_eV": -2.67, "lower_mark_eV": -4.7, "upper_mark_eV": -0.8}, "Sb 5s": {"electrons_per_atom": 1.5, "centre_eV": -10.25, "lower_mark_eV": -11.3, "upper_mark_eV": -2.5}, "Sb 5p": {"electrons_per_atom": 3.1, "centre_eV": -4.83, "lower_mark_eV": -6.3, "upper_mark_eV": -1.5}}, "states_at_the_fermi_level_per_eV_per_atom": 0.49, "mean_states_per_eV_per_atom_in_ranges_from_the_fermi_level": {"−1.5 to 0 eV": 1.4, "−0.3 to 0 eV": 0.73, "0 to 0.3 eV": 0.44, "0 to 1.5 eV": 0.38}, "shares_at_the_fermi_level_percent": {"Pd 4d": 72, "Sb 5p": 12, "Sb 5s": 4, "the rest": 12}, "states_at_the_fermi_level_per_eV_per_atom_of_its_element": {"Pd 4d": 0.42, "Sb 5s": 0.12, "Sb 5p": 0.35}}, "ground_state": {"method": "r²SCAN", "program": "our DFT code", "energy_above_hull_meV_per_atom": 11, "magnetic_order": "none"}, "notes_on_the_results": {"notes": ["Within 1.5 eV of the Fermi level the density of states, per eV and atom and averaged over about 0.1 eV, is highest (1.85) at −1.05 eV. Within 1.5 eV of the Fermi level it is lowest (0.32) at the upper end of that range.", "The remaining notes are on the crystal's structure and ground state.", "The crystal lies 11 meV per atom above another structure of this formula, one built by analogy with a form of Pd₅As, in space group C2/m too but with its atoms arranged differently."]}, "run_times": {"this_property": ["Our DFT code, r²SCAN single point with density of states (6 atoms, 700 k-points, 4,212-point k-mesh for the density of states): 39 s on 16 vCPUs (AMD EPYC)."]}}